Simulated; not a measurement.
{"formula": "YCoNi", "space_group": "Imma", "property": "magnetic moments under pressure", "method": {"name": "r²SCAN, from cells of slightly less and more volume with the shape and atoms relaxed, at 0 K", "program": "dft", "known_error": "In our tests of r²SCAN on three strongly magnetic metals, the net moment's fall with pressure was within 12% of the measured one in two of them, but three times too small in YFe₂, and in 29 crystals whose d ln m/d ln V was 1 or more, another meta-GGA found no magnetic order in half, and typically differed by a factor of two in the rest."}, "notes": ["The remaining notes are on the crystal's structure and ground state.", "r²SCAN puts the magnetic metals Cr, Fe and Co too low in energy beside many of their compounds, so one that has been made can seem unstable, most of all where that element is among its competing phases.", "r²SCAN can give a metal moments that are too large, or that the real one lacks, and can choose the wrong order."], "caution": "The crystal's structure or ground state is in some doubt; see the notes after the results.", "structure": {"cell": {"a": 4.876, "b": 5.143, "c": 7.337}, "sites": [["Y", "4e", 0, 0.25, 0.6199], ["Co", "4c", 0.25, 0.25, 0.25], ["Ni", "4a", 0, 0, 0]], "relaxed_in": "r²SCAN", "starting_structure": "a calculated one from the Materials Project"}, "values": {"log_moment_slope_with_log_volume": 1.91, "hydrostatic_bulk_modulus_GPa": 111}, "ground_state": {"method": "r²SCAN", "program": "dft", "energy_above_hull_meV_per_atom": 60, "magnetic_order": "antiferromagnetic"}, "notes_on_the_results": {"notes": ["With 2% less and more volume (steps of 0.02 in ln V), and the shape and atoms relaxed, in the same magnetic order, the pressure changes by +2.34 and −2.08 GPa, which is a bulk modulus of 111 GPa. Each 1% of volume changes a by 0.33%, b by 0.39% and c by 0.28%.", "The integral of the spin density's size, which is 0.75 μB per atom, changes by −3.78% when squeezed and by +3.85% when stretched, so d ln m/d ln V is 1.91.", "The remaining notes are on the crystal's structure and ground state.", "In its magnetic order, a distortion strains the crystal by up to 1.1% and shifts atoms by up to 0.02 Å, which is averaged out in the structure that is given."]}, "run_times": {"this_property": ["r²SCAN relaxation in a fixed cell, 7 runs (12 atoms, 500 k-points, spin-polarised): from 43 s (3 steps) to 90 s (2 steps) on 16 vCPUs, summing to 8.5 min."]}}